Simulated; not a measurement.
{"formula": "Fe9ZnGe2", "space_group": "I4/mmm", "property": "magnetocrystalline anisotropy and orbital moments", "method": {"name": "r²SCAN with spin–orbit coupling, in the projected form, by second variation, summed by tetrahedra, without the spins' canting", "program": "dft", "known_error": "On 20 ferromagnetic metals in our tests, given their measured structures and orders, it had the measured easy direction for 16 and the anisotropy constant within a factor of two for 10, but another order can reverse its sign. r²SCAN has no unique form for spins that can tilt. On 60 random magnets with small cells, in the DFT code but with smearing, older PAW data and coarser k-meshes, the spin–orbit part in its multicollinear form, which we trust less, differed from the projected form's by a median of 21%, and had the other sign for 6."}, "notes": ["The anisotropy field is 2K/M, the magnetic hardness is √(K/μ₀M²), and the bound on the energy product is for a coercivity as large as that field.", "The anisotropy is for 0 K, and includes the dipolar energy. We haven't tested the orbital moments against measurements.", "An element's sites are numbered as they come in the structure.", "The remaining notes are on the crystal's structure and ground state.", "r²SCAN puts the magnetic metals Cr, Fe and Co too low in energy beside many of their compounds, so one that has been made can seem unstable, most of all where that element is among its competing phases.", "r²SCAN can give a metal moments that are too large, or that the real one lacks, and can choose the wrong order."], "values": {"anisotropy_constant_MJ_per_m3": 1.76, "anisotropy_energy_meV_per_magnetic_atom": 0.18, "easy_axis": "c", "direction_is_clear_of_the_k_point_error": true, "anisotropy_field_T": 2.4, "magnetic_hardness_parameter": 0.81, "bound_on_the_energy_product_kJ_per_m3": 675, "spin_magnetisation_T": 1.84, "orbital_moments_μB": {"spins along c": {"Fe1": 0.055, "Fe2": 0.072, "Fe3": 0.055, "Fe4": 0.069, "Zn": -0.002}, "spins along a": {"Fe1": 0.047, "Fe2": 0.059, "Fe3": 0.049, "Fe4": 0.057, "Zn": -0.002}}}, "structure": {"cell": {"a": 3.796, "c": 20.159}, "sites": [["Fe", "2a", 0, 0, 0], ["Fe", "4d", 0, 0.5, 0.25], ["Fe", "4e", 0, 0, 0.3326], ["Fe", "8g", 0, 0.5, 0.0832], ["Zn", "2b", 0, 0, 0.5], ["Ge", "4e", 0, 0, 0.1667]], "relaxed_in": "r²SCAN", "starting_structure": "a calculated one, made by putting other elements into a structure from the Materials Project or the Crystallography Open Database and relaxing it with the learned potential PET-OMat"}, "ground_state": {"method": "r²SCAN", "program": "dft", "energy_above_hull_meV_per_atom": 51, "magnetic_order": "ferromagnetic"}, "notes_on_the_results": {"notes": ["Spin–orbit coupling is added to the collinear state by second variation. In r²SCAN the spin moments within atomic spheres are Fe1 2.62, Fe2 2.63, Fe3 2.67, Fe4 2.72, Zn −0.08, Ge −0.08 μB.", "The easy axis is c. Spins at right angles to it, along a, cost 0.177 meV per magnetic atom more, so K = 1.76 MJ/m³, to within about 0.05 from the k-points and how they are summed.", "In meV per magnetic atom, the energy along a less that along c is made of +0.168 from spin–orbit coupling in second variation with smearing, +0.009 from removing the smearing and −0.001 from the dipolar fields between the atoms (without a sample's shape). Half the change in each element's spin–orbit energy is Fe +0.171, Zn −0.001, Ge −0.004. That splits what two elements cause together equally between them, and would add up to the first part if second order were exact.", "Orbital moments are means over a site's atoms, projected on orthogonalised (Löwdin) atomic orbitals, in second variation, and positive where parallel to the atom's spin.", "The dipolar part is summed over the spin density of the run without spin–orbit coupling. It leaves out each atom's field on itself, taking an atom to be all the points that lie nearest to it.", "In its projected form, r²SCAN sees the spin density only along the direction that is being tested, so a tilt of the spins away from that direction has no exchange field. Symmetry lets the spins cant when they lie along some of these directions. The projected form leaves out the energy of that canting, which can exceed the whole anisotropy, and reverse its sign.", "The finest k-mesh has 2,304 points. The directions' energies are summed on it by tetrahedra, which have no smearing but converge more slowly with the k-mesh. The density, the spin and orbital moments and the elements' shares have a Gaussian smearing of 0.1 eV. The PAW data and the cutoff, of 561 eV, are the defaults of the DFT code."]}, "run_times": {"this_property": ["r²SCAN single point (12 atoms, 288 k-points, spin-polarised): 37 s on 4 vCPUs (Intel Xeon).", "NumPy and SciPy, dipolar sum over the spin density: 10 s on 4 vCPUs (Intel Xeon).", "r²SCAN single point with force-theorem magnetic anisotropy, continued from the converged state (12 atoms, 288 k-points, 2,304-point k-mesh for the non-self-consistent bands, spin-polarised): 6.1 min on 4 vCPUs (Intel Xeon).", "Together these used 27 vCPU-minutes."]}}